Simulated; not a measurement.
{"layers_of": "SiCl", "formula": "SiCl", "series": "Only the coverage changes.", "face": "Ru(0001)", "about": "Part of a network of reactions for the thermal atomic layer deposition of Ru on itself. The slab was cut from the crystal at rev-vdW-DF2's lattice (a = 2.711, c = 4.276 Å), and is 6.4 Å thick, with its lowest 50% of atoms held. In rev-vdW-DF2's tests of this slab with Cl, CO and an adatom, a finer k-mesh than the energies' moved an energy of adsorption by up to 0.01 eV (0.5%), a wider cell (where the site was the same) by 0.01 eV (0.6%), and more held layers by 0.07 eV (3.3%), where the percentages are of those energies' mean size.", "method": "Plane-wave PAW DFT in our DFT code. rev-vdW-DF2 made the structures and vibrations, from starts that learned potentials proposed, and r²SCAN+rVV10, optB88-vdW and RPBE are single points on those structures. optB88-vdW is close kin to rev-vdW-DF2, so their agreement shows little. RPBE has no dispersion, so it binds large fragments too weakly, to the slab and to each other. A star marks what is adsorbed. Energies are electronic, with no zero-point energy unless they say so. PET-MAD ran with D3 dispersion. The slab is Ru64, with its lowest 32 atoms held, in a cell of 1.02 nm² by 25 Å, with a dipole correction. Its k-mesh is 2×2 shifted for structures and 3×3 shifted for energies, which are extrapolated from a Gaussian smearing of 0.2 eV. Each energy had a search for lower electronic states. rev-vdW-DF2's also tested for a magnet, and the other methods have spin only where it found one. Each layer is the lowest that was found with every copy whole and touching the slab, and with no atom of the slab over about 1.8 Å from its site. It has to repeat with the cell, so an order that doesn't fit is missed. Copies may not come within bonding distance, of about 1.25 single bonds, except by metal, Si or B atoms, or as bare P. Nothing here tests a layer against breaking up, or against a compound of the film.", "known_errors": ["Against 9 binding energies of H, O and small molecules on Ru, Rh and Ir, derived from measurements, the mean absolute error was 0.33 eV (29% of the mean size) in rev-vdW-DF2, 0.49 (43%) in r²SCAN+rVV10, 0.33 (29%) in optB88-vdW and 0.29 (25%) in RPBE. In rev-vdW-DF2, all of them were too strong. RPBE's error is mostly that of NH₃ and two alkanes, which it binds too weakly or not at all. In rev-vdW-DF2, 7 differences between them of over 0.2 eV (0.61 on average) were 25% off, and 100% had the right sign. So rev-vdW-DF2 missed our pass mark (0.2 eV and 25%, with differences under 50% off and 85% right in sign). Trends between faces are barely tested. No measured case had a halogen, a precursor or a large ligand, or was on Mo or a compound.", "Against the 7 densest layers seen in vacuum on Ru and Rh, the mean absolute error was 0.10 of a layer (17% of the mean size) in rev-vdW-DF2, 0.14 (23%) in r²SCAN+rVV10, 0.10 (17%) in optB88-vdW and 0.08 (14%) in RPBE. Ours end where one more molecule binds by under 30 kT, partly at assumed temperatures, and Cl's and Br's were 56% and 31% too dense in rev-vdW-DF2, though slow sticking may limit the measured ones. Against 2 measured falls of binding with coverage on Ru, the mean absolute error was 0.18 eV (41% of the mean size) in rev-vdW-DF2, 0.15 (34%) in r²SCAN+rVV10, 0.18 (40%) in optB88-vdW and 0.07 (16%) in RPBE. So rev-vdW-DF2 met our pass mark (20% in the layers, and 0.2 eV and 50% in the falls). No measured case was of a large ligand, or on Mo or a compound.", "For 42 random fragments and faces, a search twice as long from another seed differed by 0.010 eV a copy on average over 216 counts (4% of their mean change with coverage), and 0.24 at worst, where no atom of the slab had moved by over 0.8 Å. Where one had, it was 0.037 eV a copy on average over 69 counts (11% of their mean change with coverage), and 0.23 at worst.", "In 54 random cases with no spin in the narrower cells, VASP's r²SCAN+rVV10 gave the changes in a copy's mean energy with coverage within 0.011 eV of this program's on average (2.4% of their mean size), and 0.05 eV at worst."], "search": "At each count the learned potential PET-MAD began 64 to 96 relaxations, of ordered and random arrangements and of changes to the lowest. Another learned potential also ranked the lowest, with short anneals. DFT relaxed up to 7 of each count, and a lower one may exist.", "reaction": "SiH4(g) + HCl(g) → SiCl* + 2.5 H2(g)", "how_to_read": "A further copy's energy is the mean for those added since the row before. Structures have z from the clean slab's highest atom. Only the last listed copy vibrates, with everything else still, and it needn't be a typical one.", "clean_face_in_rev-vdW-DF2": {"sides_Å": [[10.84, 0.0], [-5.42, 9.39]], "repeats_of_its_smallest_cell": 16, "work_function_eV": 5.3, "highest_atoms_Å": "Ru 0.01 1.56 -2.06; Ru -1.35 3.91 -2.06; Ru -2.70 6.26 -2.06; Ru -4.06 8.60 -2.06; Ru 2.72 1.56 -2.06; Ru 1.36 3.91 -2.06; Ru 0.01 6.26 -2.06; Ru -1.35 8.60 -2.06; Ru 5.43 1.56 -2.06; Ru 4.07 3.91 -2.06; Ru 2.72 6.26 -2.06; Ru 1.36 8.60 -2.06; Ru 8.14 1.56 -2.06; Ru 6.78 3.91 -2.06; Ru 5.43 6.26 -2.06; Ru 4.07 8.60 -2.06; Ru 1.36 0.78 0.00; Ru 0.00 3.13 0.00; Ru -1.35 5.48 0.00; Ru -2.71 7.82 0.00; Ru 4.07 0.78 0.00; Ru 2.71 3.13 0.00; Ru 1.36 5.48 0.00; Ru 0.00 7.82 0.00; Ru 6.78 0.78 0.00; Ru 5.42 3.13 0.00; Ru 4.07 5.48 0.00; Ru 2.71 7.82 0.00; Ru 9.49 0.78 0.00; Ru 8.13 3.13 0.00; Ru 6.78 5.48 0.00; Ru 5.42 7.82 0.00"}, "layers": [{"copies": 1, "per_nm²": 1.0, "each_further_copy_eV": {"rev-vdW-DF2": -2.64, "r²SCAN+rVV10": -2.81, "optB88-vdW": -2.55, "RPBE": -2.1, "range": "0.71 eV, 28% of their mean size (0.26 eV without RPBE)", "signs": "agree"}, "in_rev-vdW-DF2": {"copies_by_their_bonds": {"Si to 3 Ru": 1}, "bonds_to_the_slab_Å": {"Si–Ru": "2.37"}, "mean_bader_charge_e": 0.38, "work_function_eV": 5.41, "largest_move_of_a_slab_atom_Å": 0.1, "the_last_copy's_wavenumbers_cm-1": "56 56 193 195 214 586", "structure_Å": "Si -1.35 8.60 1.74; Cl -1.34 8.60 3.80"}}, {"copies": 4, "per_nm²": 3.9, "each_further_copy_eV": {"rev-vdW-DF2": -2.75, "r²SCAN+rVV10": -2.95, "optB88-vdW": -2.65, "RPBE": -2.11, "range": "0.84 eV, 32% of their mean size (0.30 eV without RPBE)", "signs": "agree"}, "mean_of_all_copies_eV": {"rev-vdW-DF2": -2.72, "r²SCAN+rVV10": -2.92, "optB88-vdW": -2.62, "RPBE": -2.1}, "in_rev-vdW-DF2": {"copies_by_their_bonds": {"Si to 3 Ru": 4}, "bonds_to_the_slab_Å": {"Si–Ru": "2.34 to 2.37"}, "to_the_nearest_other_copy_Å": "3.27", "mean_bader_charge_e": 0.44, "work_function_eV": 5.31, "largest_move_of_a_slab_atom_Å": 0.11, "the_last_copy's_wavenumbers_cm-1": "78 85 206 228 243 591", "structure_Å": "Si -0.11 9.45 1.83; Cl -0.33 9.58 3.87; Si 8.25 1.49 1.79; Cl 8.49 1.36 3.83; Si -2.82 4.76 1.83; Cl -3.04 4.88 3.87; Si 0.12 6.19 1.79; Cl 0.36 6.05 3.82"}}, {"copies": 6, "per_nm²": 5.9, "each_further_copy_eV": {"rev-vdW-DF2": -2.68, "r²SCAN+rVV10": -2.87, "optB88-vdW": -2.58, "RPBE": -1.94, "range": "0.93 eV, 37% of their mean size (0.29 eV without RPBE)", "signs": "agree"}, "mean_of_all_copies_eV": {"rev-vdW-DF2": -2.71, "r²SCAN+rVV10": -2.9, "optB88-vdW": -2.61, "RPBE": -2.05}, "in_rev-vdW-DF2": {"copies_by_their_bonds": {"Si to 3 Ru": 6}, "bonds_to_the_slab_Å": {"Si–Ru": "2.33 to 2.38"}, "to_the_nearest_other_copy_Å": "3.20 to 3.24", "mean_bader_charge_e": 0.45, "work_function_eV": 5.21, "largest_move_of_a_slab_atom_Å": 0.12, "the_last_copy's_wavenumbers_cm-1": "81 89 195 227 249 588", "structure_Å": "Si -5.25 9.44 1.82; Cl -4.91 9.53 3.84; Si 8.14 1.52 1.83; Cl 8.14 1.42 3.88; Si 0.15 6.21 1.79; Cl 0.51 6.10 3.81; Si 8.13 4.72 1.87; Cl 8.13 4.83 3.91; Si 5.26 0.05 1.83; Cl 4.91 0.14 3.84; Si 5.28 6.21 1.78; Cl 4.91 6.11 3.80"}}, {"copies": 8, "per_nm²": 7.9, "each_further_copy_eV": {"rev-vdW-DF2": -2.67, "r²SCAN+rVV10": -2.77, "optB88-vdW": -2.59, "RPBE": -1.67, "range": "1.10 eV, 45% of their mean size (0.18 eV without RPBE)", "signs": "agree"}, "mean_of_all_copies_eV": {"rev-vdW-DF2": -2.7, "r²SCAN+rVV10": -2.87, "optB88-vdW": -2.6, "RPBE": -1.96}, "in_rev-vdW-DF2": {"copies_by_their_bonds": {"Si to 3 Ru": 8}, "bonds_to_the_slab_Å": {"Si–Ru": "2.33 to 2.36"}, "to_the_nearest_other_copy_Å": "3.21", "mean_bader_charge_e": 0.46, "work_function_eV": 5.18, "largest_move_of_a_slab_atom_Å": 0.09, "the_last_copy's_wavenumbers_cm-1": "89 105 204 231 241 589", "structure_Å": "Si 4.14 8.56 1.80; Cl 4.34 8.45 3.84; Si 9.42 2.38 1.83; Cl 9.21 2.51 3.86; Si 5.50 1.52 1.80; Cl 5.70 1.40 3.84; Si 1.29 7.08 1.83; Cl 1.08 7.20 3.86; Si 2.65 0.03 1.83; Cl 2.44 0.15 3.87; Si 1.43 3.87 1.80; Cl 1.63 3.76 3.84; Si 5.36 4.73 1.83; Cl 5.15 4.85 3.87; Si -2.63 6.22 1.80; Cl -2.43 6.10 3.84"}}, {"copies": 9, "per_nm²": 8.8, "each_further_copy_eV": {"rev-vdW-DF2": -1.53, "r²SCAN+rVV10": -1.63, "optB88-vdW": -1.39, "RPBE": -0.49, "range": "1.14 eV, 90% of their mean size (0.24 eV without RPBE)", "signs": "agree"}, "mean_of_all_copies_eV": {"rev-vdW-DF2": -2.57, "r²SCAN+rVV10": -2.73, "optB88-vdW": -2.47, "RPBE": -1.79}, "in_rev-vdW-DF2": {"copies_by_their_bonds": {"Si to 3 Ru": 9}, "bonds_to_the_slab_Å": {"Si–Ru": "2.28 to 2.45"}, "to_the_nearest_other_copy_Å": "2.87 to 3.24", "contacts_of_bonding_length_between_copies": {"Si–Si": 2}, "mean_bader_charge_e": 0.47, "work_function_eV": 5.19, "largest_move_of_a_slab_atom_Å": 0.38, "the_last_copy's_wavenumbers_cm-1": "94 112 203 220 226 588", "structure_Å": "Si 1.34 8.91 1.82; Cl 1.28 9.40 3.81; Si -1.62 3.75 1.77; Cl -2.13 3.40 3.72; Si 2.68 6.30 1.94; Cl 2.86 6.27 3.99; Si 5.85 6.36 1.83; Cl 6.37 6.27 3.81; Si 1.34 2.63 1.90; Cl 1.29 2.93 3.93; Si 5.11 9.31 1.87; Cl 4.83 9.35 3.89; Si 4.24 3.51 1.82; Cl 4.66 3.18 3.79; Si -0.19 6.30 1.87; Cl -0.47 6.32 3.91; Si 2.99 -0.15 1.86; Cl 3.10 -0.16 3.90"}}, {"copies": 10, "per_nm²": 9.8, "each_further_copy_eV": {"rev-vdW-DF2": -1.35, "r²SCAN+rVV10": -1.74, "optB88-vdW": -1.05, "RPBE": -0.08, "range": "1.66 eV, 157% of their mean size (0.69 eV without RPBE)", "signs": "agree"}, "mean_of_all_copies_eV": {"rev-vdW-DF2": -2.45, "r²SCAN+rVV10": -2.63, "optB88-vdW": -2.33, "RPBE": -1.62}, "in_rev-vdW-DF2": {"copies_by_their_bonds": {"Si to 3 Ru": 10}, "bonds_to_the_slab_Å": {"Si–Ru": "2.30 to 2.41"}, "to_the_nearest_other_copy_Å": "2.93 to 3.02", "mean_bader_charge_e": 0.5, "work_function_eV": 4.94, "largest_move_of_a_slab_atom_Å": 0.35, "the_last_copy's_wavenumbers_cm-1": "151 209 222 230 258 607", "structure_Å": "Si 8.13 1.21 1.84; Cl 8.13 0.92 3.86; Si 5.11 6.44 1.84; Cl 4.86 6.59 3.86; Si -2.71 6.58 1.91; Cl -2.71 6.81 3.95; Si -1.08 3.75 1.91; Cl -0.88 3.63 3.95; Si 2.71 4.61 1.80; Cl 2.71 4.49 3.83; Si 5.35 0.04 1.80; Cl 5.24 0.10 3.83; Si 6.50 3.76 1.91; Cl 6.30 3.64 3.95; Si 0.31 6.44 1.84; Cl 0.56 6.58 3.87; Si 2.71 1.57 1.75; Cl 2.71 1.57 3.79; Si 0.07 0.05 1.80; Cl 0.18 0.10 3.83"}}, {"copies": 11, "per_nm²": 10.8, "each_further_copy_eV": {"rev-vdW-DF2": 0.27, "r²SCAN+rVV10": 0.24, "optB88-vdW": 0.57, "RPBE": 1.61, "range": "1.37 eV, 204% of their mean size (0.33 eV without RPBE)", "signs": "agree"}, "mean_of_all_copies_eV": {"rev-vdW-DF2": -2.2, "r²SCAN+rVV10": -2.37, "optB88-vdW": -2.06, "RPBE": -1.33}, "in_rev-vdW-DF2": {"copies_by_their_bonds": {"Si to 3 Ru": 11}, "bonds_to_the_slab_Å": {"Si–Ru": "2.29 to 2.46"}, "to_the_nearest_other_copy_Å": "2.70 to 2.89", "contacts_of_bonding_length_between_copies": {"Si–Si": 10}, "mean_bader_charge_e": 0.46, "work_function_eV": 4.9, "largest_move_of_a_slab_atom_Å": 0.3, "the_last_copy's_wavenumbers_cm-1": "129 204 225 234 292 571", "structure_Å": "Si 3.94 6.99 1.89; Cl 3.93 7.07 3.93; Si -1.42 8.37 1.81; Cl -1.70 8.36 3.83; Si 5.31 4.50 1.83; Cl 5.02 4.21 3.83; Si -5.34 9.60 1.86; Cl -5.07 9.49 3.88; Si -1.47 4.11 1.84; Cl -1.57 4.44 3.87; Si 2.58 1.66 1.85; Cl 2.70 1.85 3.88; Si 1.42 4.13 1.85; Cl 1.57 4.54 3.86; Si -3.84 6.85 1.86; Cl -3.89 6.52 3.87; Si 5.56 1.58 1.84; Cl 5.65 1.31 3.87; Si 1.24 7.18 1.81; Cl 1.08 7.57 3.81; Si 8.27 1.50 1.83; Cl 8.54 1.40 3.86"}}, {"copies": 13, "per_nm²": 12.8, "each_further_copy_eV": {"rev-vdW-DF2": 0.67, "r²SCAN+rVV10": 0.75, "optB88-vdW": 0.87, "RPBE": 1.9, "range": "1.23 eV, 117% of their mean size (0.20 eV without RPBE)", "signs": "agree"}, "mean_of_all_copies_eV": {"rev-vdW-DF2": -1.76, "r²SCAN+rVV10": -1.89, "optB88-vdW": -1.61, "RPBE": -0.83}, "in_rev-vdW-DF2": {"copies_by_their_bonds": {"Si to 3 Ru": 12, "no bond to the slab": 1}, "bonds_to_the_slab_Å": {"Si–Ru": "2.31 to 2.98"}, "to_the_nearest_other_copy_Å": "2.33 to 2.83", "contacts_of_bonding_length_between_copies": {"Si–Si": 21}, "mean_bader_charge_e": 0.39, "work_function_eV": 5.15, "largest_move_of_a_slab_atom_Å": 0.29, "the_last_copy_is_bonded": "Si to 3 Ru", "the_last_copy's_wavenumbers_cm-1": "125 210 245 309 344 499", "structure_Å": "Si -0.11 1.79 1.86; Cl 0.12 2.23 3.87; Si 1.31 7.15 1.84; Cl 1.42 7.45 3.85; Si 2.80 1.78 1.89; Cl 3.04 1.72 3.91; Si -1.21 8.43 1.89; Cl -1.39 8.24 3.90; Si 6.24 4.07 2.03; Cl 5.19 4.04 3.83; Si -4.29 8.57 1.89; Cl -4.36 8.82 3.91; Si 4.18 7.03 1.85; Cl 4.38 6.78 3.85; Si 5.68 1.55 1.86; Cl 5.94 1.12 3.87; Si -0.96 4.29 2.03; Cl -0.46 5.22 3.83; Si -2.85 6.04 1.86; Cl -3.35 6.03 3.87; Si 2.64 4.60 1.85; Cl 2.32 4.55 3.85; Si 8.13 3.13 3.02; Cl 8.13 3.13 5.11; Si 8.26 1.03 2.02; Cl 8.82 0.13 3.82"}}, {"copies": 16, "per_nm²": 15.7, "each_further_copy_eV": {"rev-vdW-DF2": 6.36, "r²SCAN+rVV10": 6.42, "optB88-vdW": 6.98, "RPBE": 7.77, "range": "1.41 eV, 20% of their mean size (0.62 eV without RPBE)", "signs": "agree"}, "mean_of_all_copies_eV": {"rev-vdW-DF2": -0.24, "r²SCAN+rVV10": -0.33, "optB88-vdW": 0.0, "RPBE": 0.78}, "in_rev-vdW-DF2": {"copies_by_their_bonds": {"Si to 3 Ru": 16}, "bonds_to_the_slab_Å": {"Si–Ru": "2.34 to 2.35"}, "to_the_nearest_other_copy_Å": "2.71", "contacts_of_bonding_length_between_copies": {"Si–Si": 48}, "mean_bader_charge_e": 0.46, "work_function_eV": 4.07, "largest_move_of_a_slab_atom_Å": 0.13, "the_last_copy's_wavenumbers_cm-1": "119 285 286 332 334 555", "structure_Å": "Si 1.36 3.91 1.88; Cl 1.36 3.91 3.90; Si 2.71 1.56 1.88; Cl 2.72 1.56 3.90; Si 2.71 6.26 1.88; Cl 2.71 6.26 3.90; Si 6.78 3.91 1.88; Cl 6.78 3.91 3.90; Si 5.42 6.26 1.88; Cl 5.43 6.26 3.90; Si -2.71 6.26 1.88; Cl -2.71 6.26 3.90; Si -1.35 8.61 1.88; Cl -1.35 8.61 3.90; Si 8.13 1.56 1.88; Cl 8.14 1.56 3.90; Si 0.00 6.26 1.88; Cl 0.00 6.26 3.90; Si -4.06 8.61 1.88; Cl -4.06 8.61 3.90; Si 1.36 8.61 1.88; Cl 1.36 8.61 3.90; Si -1.35 3.91 1.88; Cl -1.35 3.91 3.90; Si 0.00 1.56 1.88; Cl 0.00 1.56 3.90; Si 4.07 8.61 1.88; Cl 4.07 8.61 3.90; Si 4.07 3.91 1.88; Cl 4.07 3.91 3.90; Si 5.42 1.56 1.88; Cl 5.43 1.56 3.90"}}], "denser_layers": "The search stopped once further copies bound over 3.5 eV more weakly than a lone one on PET-MAD. Beyond 13 in the cell further copies bind over 3.5 eV more weakly than a lone one in rev-vdW-DF2, so those rows are forced packings. A real layer may saturate well before that.", "lower_structures": ["In rev-vdW-DF2, with 13 in the cell, a start in which a copy broke up ended 3.48 eV a cell lower, so that layer is at best metastable.", "In rev-vdW-DF2, with 16 in the cell, a start in which a copy broke up ended 24.08 eV a cell lower, so that layer is at best metastable."], "whether_the_methods_agree_on_further_copies": {"margin_eV": 0.05, "on_each_member's_sign": {"agree": 9, "disagree": 0}, "on_each_pair's_order": {"agree": 31, "disagree": 2, "too_close_to_tell": 3}}, "notes_on_the_results": {"doubts": ["The layer of 14 has no energy. In DFT a copy broke up."]}, "run_times": ["a search for a fragment's layers with the learned potential PET-MAD (96 atoms): 2,663 s on 16 vCPUs (AMD EPYC).", "anneals by molecular dynamics, and relaxations with a learned potential, and not DFT, 10 runs (66 to 96 atoms): 80 to 168 s each on one shared H100.", "relaxations with a learned potential, and not DFT, 10 runs (66 to 96 atoms): 1 to 3 s each on one shared H100.", "rev-vdW-DF2 relaxation of a slab in our DFT code, 42 runs (64 to 96 atoms): 29 to 883 s each on 16 vCPUs (AMD EPYC).", "rev-vdW-DF2 single point on a slab in our DFT code, with a search for lower electronic states, 11 runs (64 to 96 atoms): 18 to 446 s each on 16 vCPUs (AMD EPYC).", "r²SCAN+rVV10 single point on a slab in our DFT code, with a search for lower electronic states, 10 runs (64 to 96 atoms): 115 to 209 s each on 16 vCPUs (AMD EPYC).", "optB88-vdW single point on a slab in our DFT code, with a search for lower electronic states, 10 runs (64 to 96 atoms): 35 to 60 s each on 16 vCPUs (AMD EPYC).", "RPBE single point on a slab in our DFT code, with a search for lower electronic states, 10 runs (64 to 96 atoms): 31 to 56 s each on 16 vCPUs (AMD EPYC).", "rev-vdW-DF2 force constants of an adsorbate by finite differences in our DFT code, 9 runs (66 to 96 atoms): 128 to 188 s each on 16 vCPUs (AMD EPYC)."]}